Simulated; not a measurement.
{"formula": "Mg3ZnSe4", "space_group": "P-43m", "property": "refractive index and optical absorption", "method": {"name": "r²SCAN+rVV10 by independent particles, moved to HSE06's gap, without excitons, local fields, phonons or spin–orbit coupling", "program": "dft", "known_error": "In our tests on 54 crystals with direct gaps over 1.2 eV, it missed the refractive index measured below the gap by 3% on average, while Abbe numbers were about a quarter too high, and absorption near the edge was often only half the measured."}, "notes": ["The onsets share the error of HSE06's gap. In our tests on 150 semiconductors to which it gave 1 to 4 eV, HSE06 missed the measured gap by 0.3 eV on average, and was up to about 1 eV too narrow in ionic ones.", "The remaining notes are on the crystal's structure and ground state.", "The gap in r²SCAN+rVV10 is typically 20 to 30% too narrow, by our tests."], "caution": "Some of these results are doubtful; see the notes after them.", "values": {"refractive_index_at_long_wavelengths": 2.17, "electronic_permittivity": 4.73, "refractive_index_at_589_nm": 2.27, "abbe_number": 16, "onset_of_direct_absorption_at_1_per_μm_eV": 3.27, "onset_above_band_gap_eV": 0.02, "onset_of_direct_absorption_at_10_per_μm_eV": 4.28, "direct_absorption_at_589_nm_per_μm": 0, "efficiency_of_an_ideal_solar_cell_0.5_μm_thick_by_direct_absorption_percent": 2.3}, "structure": {"cell": {"a": 5.856}, "sites": [["Mg", "3c", 0, 0.5, 0.5], ["Zn", "1a", 0, 0, 0], ["Se", "4e", 0.2436, 0.2436, 0.2436]], "relaxed_in": "r²SCAN+rVV10", "starting_structure": "a calculated one from the Alexandria database"}, "ground_state": {"method": "r²SCAN+rVV10", "program": "dft", "energy_above_hull_meV_per_atom": 31, "magnetic_order": "none"}, "notes_on_the_results": {"notes": ["Every transition is moved up by 0.46 eV, which makes the least direct gap 3.25 eV, as in HSE06. That is also its band gap.", "The transition across r²SCAN+rVV10's least direct gap, at Γ, is allowed: its Kane energy 2|p|²/m is 11 eV, as a mean over polarisations. That is summed over the 3 transitions within about 0.03 eV of the lowest.", "Up to 10 eV, the mean ε₂, smoothed, has peaks of 10 at 6.7 eV and 9.0 at 8.4 eV.", "Spin–orbit coupling, which is left out, narrows the least direct gap by 0.13 eV, and may move the onsets by as much."]}, "run_times": {"this_property": ["HSE06 single point (8 atoms, 54 k-points): 9 s on 16 vCPUs (AMD EPYC).", "r²SCAN+rVV10 single point with independent-particle optics, 2 runs (8 atoms, 5×5×5 k-mesh): 10 s (1 k-point for the optics, 17 empty bands) and 56 s (38 empty bands) on 4 vCPUs (AMD EPYC).", "Together these used 6.8 vCPU-minutes."]}}